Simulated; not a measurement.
{"formula": "Cr3SnN", "space_group": "P-4m2", "property": "phonon-limited electrical resistivity", "method": {"name": "An attempt at harmonic phonons and their coupling to each spin's electrons by linear response in PBEsol, without spin–orbit coupling", "program": "dft", "known_error": "It leaves out magnons and disorder of the spins, and in our tests it gave 0.24 to 0.79 times the measured resistivities of seven magnets that are ordered at 300 K, and Fe's current a polarisation of 21%, against 77% measured in a film (arXiv:2412.20531)."}, "notes": ["It's in PBEsol since we don't run r²SCAN's linear response on magnets.", "The remaining notes are on the crystal's structure and ground state.", "A non-collinear magnetic order, of which none was calculated, may be lower.", "r²SCAN can give a metal moments that are too large, or that the real one lacks, and can choose the wrong order.", "r²SCAN's large moments on Cr made several metals' volumes over 5% too large in our tests.", "r²SCAN puts the magnetic metals Cr, Fe and Co too low in energy beside many of their compounds, so this crystal's energy above the hull may be too high."], "caution": "Some of these results are doubtful; see the notes after them.", "structure": {"cell": {"a": 4.145, "c": 4.035}, "sites": [["Cr", "1a", 0, 0, 0], ["Cr", "2g", 0, 0.5, 0.4602], ["Sn", "1b", 0.5, 0.5, 0], ["N", "1d", 0, 0, 0.5]], "relaxed_in": "r²SCAN", "starting_structure": "a calculated one from the Materials Project"}, "values": {"resistivity_300K_microohm_cm": null}, "ground_state": {"method": "r²SCAN", "program": "dft", "energy_above_hull_meV_per_atom": 103, "magnetic_order": "antiferromagnetic", "kind_of_order_is_decided_in_this_method": false}, "notes_on_the_results": {"notes": ["Those differ slightly, which adds to the error of any difference between the runs, and can by itself fail a check.", "No value is given. PBEsol loses its moments, so the response would be of another state than the ground state's. Either state may be the real one.", "The remaining notes are on the crystal's structure and ground state.", "The crystal's relaxation began in space group Pm-3m with 5 atoms in the primitive cell, and didn't keep that symmetry.", "The magnetic order is undecided, since the lowest states are too close to rank with confidence."]}, "run_times": {"this_property": ["PBEsol single point (10 atoms, 64 k-points, spin-polarised): 7 s on 4 vCPUs (AMD EPYC).", "PBEsol relaxation, 2 runs (10 atoms, spin-polarised): 17 s (294 k-points, 8 steps) and 46 s (384 k-points, 12 steps) on 16 vCPUs (AMD EPYC).", "PBEsol relaxation (10 atoms, 810 k-points, spin-polarised, 4 steps): 56 s on 16 vCPUs (AMD EPYC).", "Together these used 32 vCPU-minutes."]}}